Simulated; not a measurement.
{"formula": "Re2SCl12", "space_group": "P2_1/m", "property": "relaxed structure and formation energy", "method": {"name": "r²SCAN+rVV10", "program": "dft", "known_error": "On crystals of molecules or chains in our tests, it missed measured formation enthalpies by 0.07 eV per atom and volumes by 3% on average. Its competing phases and elements may have used any of our builds. Put on one zero, their energies agreed within 0.13 meV per atom in nine of ten, but about one magnetic run in fifty ended in another state."}, "notes": ["The values with spin–orbit coupling rest on a further run, with no atom moved and the spins started along c. All the others leave it out.", "The hull is built from a list of measured and predicted phases of these elements, in the same method. Most of those were relaxed by a learned potential and then loosely by DFT, which in a few left the potential's cell as it was.", "In our tests the cohesive energies of 22 transition metals missed by 0.4 eV per atom on average, and a compound carries its elements' errors in proportion.", "The cohesive energy is relative to free atoms, and not to free molecules.", "A label such as Re1 counts that element's sites, in the structure's order.", "The formation energy is relative to hcp Re, orthorhombic S₈ and Cl₂ molecules.", "Our list of phases has no other structure of this formula, so none was compared.", "Without a U, the gap in r²SCAN+rVV10 of a compound with moments on an open d shell can be several times too narrow.", "With spin–orbit coupling a gap in r²SCAN+rVV10 is usually too narrow, so it needn't be nearer the real one than the gap without.", "The magnetic orders were compared without spin–orbit coupling, which is strong on Re, and can change which is lowest.", "r²SCAN+rVV10 can choose the wrong magnetic order, or give one to a crystal that really has none."], "caution": "Some of these results are doubtful; see the notes after them.", "structure": {"cell": {"a": 8.249, "b": 10.529, "c": 8.582, "beta": 92.67}, "sites": [["Re", "2e", 0.1343, 0.25, 0.3856], ["Re", "2e", 0.3621, 0.25, 0.6214], ["S", "2e", 0.6773, 0.25, 0.9362], ["Cl", "2e", 0.306, 0.25, 0.8854], ["Cl", "2e", 0.427, 0.25, 0.3521], ["Cl", "2e", 0.8626, 0.25, 0.4255], ["Cl", "2e", 0.9075, 0.25, 0.8718], ["Cl", "4f", 0.1104, 0.0937, 0.2007], ["Cl", "4f", 0.1638, 0.0845, 0.5841], ["Cl", "4f", 0.3262, 0.6002, 0.9172], ["Cl", "4f", 0.4438, 0.5935, 0.3319]], "relaxed_in": "r²SCAN+rVV10", "before_relaxation": {"source": "a calculated one from the Materials Project", "space_group": "P2_1/m", "cell": {"a": 8.728, "b": 11.399, "c": 9.153, "beta": 95}, "sites": [["Re", "2e", 0.139, 0.25, 0.3922], ["Re", "2e", 0.3596, 0.25, 0.6259], ["S", "2e", 0.6696, 0.25, 0.9334], ["Cl", "2e", 0.3099, 0.25, 0.8732], ["Cl", "2e", 0.4173, 0.25, 0.3732], ["Cl", "2e", 0.8799, 0.25, 0.4204], ["Cl", "2e", 0.8883, 0.25, 0.878], ["Cl", "4f", 0.1146, 0.1047, 0.217], ["Cl", "4f", 0.1707, 0.0975, 0.5808], ["Cl", "4f", 0.3281, 0.6118, 0.9259], ["Cl", "4f", 0.4535, 0.6054, 0.323]]}}, "values": {"formation_energy_eV_per_atom": -0.748, "energy_above_hull_meV_per_atom": 7, "cohesive_energy_eV_per_atom": 3.07, "band_gap_eV": 1.52, "gap_is_direct": true, "least_direct_gap_eV": 1.52, "density_g_per_cm3": 3.7, "volume_Å3_per_atom": 24.82, "magnetic_order": "antiferromagnetic", "kind_of_order_is_decided_in_this_method": true, "net_moment_μB_per_formula_unit": 0.0, "formation_energy_with_spin_orbit_eV_per_atom": -0.739, "band_gap_with_spin_orbit_eV": 1.35, "dimensions_of_bonding": 0, "is_polar": false, "nearest_neighbours_Å": {"S–Cl": 2.0, "Re–Cl": 2.28}, "neighbours": {"Re1 and Re2": "6 Cl at 2.28 to 2.44 Å and 1 Re at 2.70 Å [ReCl₆ octahedron]", "S": "3 Cl (1 at 2.00 and 2 at 2.02 Å)", "Cl1, Cl3, Cl5 and Cl8": "1 Re at 2.28 to 2.33 Å", "Cl2 and Cl6": "2 Re at 2.40 to 2.44 Å (68° apart)", "Cl4 and Cl7": "1 S at 2.00 to 2.02 Å"}, "lowest_mixture_of_other_formulas": [{"formula": "ReCl6", "space_group": "R-3", "share_of_atoms": 0.467, "formation_energy_eV_per_atom": -0.808, "structure_is_from": "the Materials Project"}, {"formula": "ReCl5", "space_group": "P2_1/c", "share_of_atoms": 0.4, "formation_energy_eV_per_atom": -0.857, "structure_is_from": "the Materials Project"}, {"formula": "S2Cl2", "space_group": "Fdd2", "share_of_atoms": 0.133, "formation_energy_eV_per_atom": -0.269, "structure_is_from": "the Materials Project"}], "energy_above_that_mixture_meV_per_atom": 7}, "notes_on_the_results": {"notes": ["DFT reaches this structure both by itself and after a learned potential has taken the relaxation's first steps. No distortion of lower symmetry was looked for, except any that an order of spins or orbitals brings, so the crystal may be unstable against one.", "Some of its opposed spins lie within one molecule or ion, so they may only be paired there, with no long-range order.", "Through its 6 Cl, each Re shares a face with 1 Re. Through its 3 Cl, S shares no corner.", "The strongest bonds, judged by their lengths, form separate Re₂Cl₉ and SCl₃ groups, and the shortest contact between those is S–Cl at 2.97 Å.", "The band gap is direct, at the zone-boundary point k = (0.5, 0.5, −0.5). The valence bands are as high at the zone-boundary point k = (0, 0.5, 0), to within 0.01 eV. The conduction bands are as low at the zone-boundary point k = (0.5, 0, 0), to within 0.01 eV. Here k is in the reciprocal axes of the conventional cell."]}, "run_times": {"relaxation_and_ground_state": ["The learned potential PET-MAD, first guess at the structure, which DFT may not use (30 atoms): 15 s on 4 vCPUs (AMD EPYC).", "r²SCAN+rVV10 single point, 14 runs (spin-polarised): from 71 s (30 atoms, 16 k-points) to 5.1 min (60 atoms, 18 k-points, light settings) on 16 vCPUs (AMD EPYC), summing to 35 min.", "r²SCAN+rVV10 relaxation, 23 runs (30 atoms): from 13 s (60 k-points, 2 steps) to 74 s (16 k-points, spin-polarised, 8 steps) on 16 vCPUs, summing to 14 min.", "r²SCAN+rVV10 single point, 66 runs: from 7 s (30 atoms, 32 k-points, light settings) to 79 s (60 atoms, 18 k-points, spin-polarised, light settings) on 16 vCPUs, summing to 19 min.", "r²SCAN+rVV10 single point with band energies, 3 runs (30 atoms, spin-polarised): from 21 s (8 k-points, bands at 11 k-points) to 1.8 min (60 k-points, bands at 48 k-points) on 16 vCPUs, summing to 3.5 min.", "r²SCAN+rVV10+SOC single point with band energies, 2 runs (30 atoms, 8 k-points): 42 s (with a search for the band edges over many further k-points) and 99 s (bands at 11 k-points) on 16 vCPUs.", "Together these used 20 vCPU-hours."]}}